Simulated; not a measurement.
{"formula": "Sc3MgPd4", "space_group": "I4/mmm", "property": "plasma frequency and Fermi velocity", "method": {"name": "r²SCAN", "program": "The DFT code and BoltzTraP2 26.3.1", "known_error": "In our tests on 28 metals, its plasma frequencies missed the measured ones by 13% in the median and were mostly too high, most of all in the magnets Fe and FeSn, at 1.7 and 2.6 times the measured."}, "notes": ["BoltzTraP2 interpolated the bands from 338 irreducible k-points. The sums over the Fermi surface are at 300 K, without spin–orbit coupling. The plasma frequency is Drude's, unscreened. All electrons are taken to have one mean free path λ, which isn't calculated. Correlations that make electrons heavier are left out."], "structure": {"cell": {"a": 4.61, "c": 13.086}, "sites": [["Sc", "2a", 0, 0, 0], ["Sc", "4e", 0, 0, 0.2536], ["Mg", "2b", 0, 0, 0.5], ["Pd", "8g", 0, 0.5, 0.1258]], "relaxed_in": "r²SCAN", "starting_structure": "a calculated one from the Alexandria database"}, "values": {"plasma_frequency_eV": 5.61, "rms_fermi_velocity_1e5_m_per_s": 6.26, "resistivity_times_mean_free_path_1e-16_ohm_m2": 10.2, "lowest_plasma_frequency_eV": 5.58, "highest_plasma_frequency_eV": 5.65, "resistivity_times_mean_free_path_along_best_axis_1e-16_ohm_m2": 9.98, "resistivity_times_mean_free_path_along_worst_axis_1e-16_ohm_m2": 10.3}, "ground_state": {"method": "r²SCAN", "program": "dft", "energy_above_hull_meV_per_atom": 1, "magnetic_order": "none"}, "notes_on_the_results": {"notes": ["The plasma frequency is 5.58 eV in the ab plane and 5.65 along c, with a root mean square of 5.61. On their own k-mesh, these sums have 0.53 states per eV and atom at the Fermi level.", "The resistivity times λ is 10.3 × 10⁻¹⁶ Ω m² in the ab plane and 9.98 along c, with a harmonic mean of 10.2."]}, "run_times": {"this_property": ["r²SCAN single point with band energies, 2 runs (8 atoms, 288 k-points): 13 s (bands at 60 k-points) and 15 s (bands at 153 k-points) on 4 vCPUs.", "r²SCAN single point with band energies, 3 runs (8 atoms, 288 k-points): from 8 s (bands at 320 k-points) to 11 s (bands at 338 k-points) on 16 vCPUs (AMD EPYC), summing to 28 s.", "BoltzTraP2, band interpolation and Boltzmann transport, 3 runs (8 atoms, 5 bands): from 8 s (60 irreducible k-points) to 8 s (338 irreducible k-points) on 4 vCPUs (AMD EPYC), summing to 24 s.", "Together these used 11 vCPU-minutes."]}}